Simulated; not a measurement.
{"formula": "Bi2CuIrO8", "space_group": "Cmmm", "property": "magnetic ordering temperature, exchange couplings and magnons", "method": {"name": "r²SCAN linear response, with a classical Monte Carlo", "program": "The DFT code and UppASD 6.0.2"}, "notes": ["These values belong to the calculated collinear order, which may well not be the real one, and another order would have others.", "The spins are turned slightly, with all the electrons free to relax, and the energy is mapped on E = −Σ J e·e over pairs of unit vectors, so a positive J favours parallel spins.", "The response leaves out the U with which the crystal was relaxed.", "The Curie–Weiss temperature is much rougher than an ordering temperature, and can have the wrong sign where couplings compete.", "A coupling's neighbours are the number of such pairs that an atom of its first site has, on average.", "An element's sites are numbered as they come in the structure.", "The values leave out spin–orbit coupling.", "The remaining notes are on the crystal's structure and ground state.", "The magnetic orders were compared without spin–orbit coupling, which is strong on Ir, and can change which is lowest.", "r²SCAN+U can choose the wrong magnetic order, or give one to a crystal that really has none."], "caution": "Some of these results are doubtful; see the notes after them.", "structure": {"cell": {"a": 6.562, "b": 6.659, "c": 6.803}, "sites": [["Bi", "4k", 0, 0, 0.2449], ["Cu", "2b", 0.5, 0, 0], ["Ir", "2c", 0.5, 0, 0.5], ["O", "4g", 0.2065, 0, 0], ["O", "4h", 0.2087, 0, 0.5], ["O", "8n", 0, 0.3187, 0.2687]], "relaxed_in": "r²SCAN+U (U = 3 eV on Cu)", "starting_structure": "a calculated one from the Alexandria database"}, "values": {"curie_temperature_K": 108, "mean_field_temperature_K": 139, "curie_weiss_temperature_K": 54, "model_keeps_the_order": true, "magnon_bandwidth_meV": 190, "mean_spins_with_what_they_induce_μB": {"Cu": 0.68, "Ir": 1.43}, "chief_couplings": [{"pair": "Cu–Ir", "distance_Å": 3.4, "neighbours": 2, "J_meV": -0.61}, {"pair": "Cu–Ir", "distance_Å": 5.78, "neighbours": 8, "J_meV": 0.48}, {"pair": "Cu–Ir", "distance_Å": 7.39, "neighbours": 4, "J_meV": 0.91}, {"pair": "Cu–Cu", "distance_Å": 4.67, "neighbours": 4, "J_meV": 5.53}, {"pair": "Cu–Cu", "distance_Å": 6.56, "neighbours": 2, "J_meV": 1.37}, {"pair": "Ir–Ir", "distance_Å": 4.67, "neighbours": 4, "J_meV": -0.43}, {"pair": "Ir–Ir", "distance_Å": 6.8, "neighbours": 2, "J_meV": 2.35}]}, "ground_state": {"method": "r²SCAN+U", "program": "dft", "energy_above_hull_meV_per_atom": 68, "magnetic_order": "ferromagnetic", "kind_of_order_is_decided_in_this_method": false}, "notes_on_the_results": {"notes": ["An oxide or a halide without a gap is often a false metal, whose couplings can be far from the real crystal's.", "In this calculation it is a metal. The moments on O3 (0.10 μB) and O2 (0.12 μB) count as induced, and not as spins. Induced moments are by Hirshfeld's partitioning.", "All of one atom's couplings add up to: Cu +41.8, Ir +9.63 meV. The model fades them out between 12 and 24 Å, and each sum is of the faded ones, though the chief couplings are given whole. Couplings that aren't listed change these sums markedly.", "In the model this order is stable against every small turn, so no spiral, canting or other order lies lower.", "Pairs with the small moments of Cu carry 82% of the couplings. Such moments change their size as they turn, which the model leaves out, so the temperatures are rough.", "The magnons are from linear spin-wave theory without anisotropy, and the stiffness D of ħω = Dq² is 307 meV Å², the geometric mean of three principal values that run from 170 to 540. That is an exchange stiffness A of 1.7 pJ/m. But the long waves depend too much on distant couplings for that to be given as a value. The higher magnons would be broadened by the electrons' spin flips.", "The response is on a k-mesh of 768 points, with a smearing of 0.1 eV.", "A metal's distant couplings converge slowly. In our test on 142 metals of up to 16 atoms, by the force theorem, a k-mesh 1.5 times as fine, with the couplings faded out by 36 Å, changed the mean-field temperature by a median 1%. It changed those stiffnesses and magnon speeds that we would give as values by a median 3%, and one in ten by over 14%, and it reversed the order's stability against small turns in 9 of the metals.", "The remaining notes are on the crystal's structure and ground state.", "The crystal's relaxation began in space group P-1 with 12 atoms in the primitive cell, and ended within 0.03 Å of the higher symmetry of space group Cmmm.", "The magnetic order is undecided, since the lowest states are too close to rank with confidence.", "The crystal comes out as a metal with its U, which suits insulators: a U favours moments, and an order of charges or orbitals that would open a gap can be missed."]}, "run_times": {"this_property": ["r²SCAN single point (12 atoms, 96 k-points, spin-polarised, light settings): 26 s on 4 vCPUs (AMD EPYC).", "r²SCAN single point with exchange couplings (12 atoms, 768 k-points, spin-polarised): 7.5 min on 8 vCPUs (Intel Xeon).", "UppASD, classical Heisenberg Monte Carlo temperature scan with the model's ground state and spin waves (2 spins and 770 couplings per cell, supercells of some thousands of spins): 4.4 min on 2 vCPUs (Intel Xeon).", "Together these used 70 vCPU-minutes."]}}